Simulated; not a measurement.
{"formula": "PtF5", "space_group": "C2/c", "property": "altermagnetism and spin splitting", "method": {"name": "r²SCAN+rVV10", "program": "dft", "known_error": "Its classing of a given order agreed with a second analysis for all 137 antiferromagnets in our tests, so it is as sure as the calculated order and structure."}, "notes": ["The values leave out spin–orbit coupling.", "The remaining notes are on the crystal's structure and ground state.", "Without a U, the gap in r²SCAN+rVV10 of a compound with moments on an open d shell can be several times too narrow.", "The magnetic orders were compared without spin–orbit coupling, which is strong on Pt, and can change which is lowest.", "r²SCAN+rVV10 can choose the wrong magnetic order, or give one to a crystal that really has none."], "caution": "The crystal's structure or ground state is in some doubt; see the notes after the results.", "structure": {"cell": {"a": 9.4, "b": 4.832, "c": 7.105, "beta": 112.1}, "sites": [["Pt", "4a", 0, 0, 0], ["F", "4e", 0, 0.178, 0.25], ["F", "8f", 0.0933, 0.319, 0.9492], ["F", "8f", 0.1943, 0.1494, 0.6447]], "relaxed_in": "r²SCAN+rVV10", "starting_structure": "a calculated one from the Alexandria database"}, "values": {"is_altermagnet": false, "largest_spin_moment_within_a_sphere_μB": 0.34, "best_other_order_less_best_altermagnet_meV_per_magnetic_atom": -3.5}, "ground_state": {"method": "r²SCAN+rVV10", "program": "dft", "energy_above_hull_meV_per_atom": 15, "magnetic_order": "antiferromagnetic"}, "notes_on_the_results": {"notes": ["In the calculated order, spins are parallel out to 4.83 Å, and opposed in all of the Pt–Pt pairs at 5.29 Å and in none at 6.00 Å. The real crystal's pattern can be another.", "It isn't an altermagnet, since a translation takes one spin's atoms to the other's, which makes the two spins' bands the same at every k-point. Of the orders that were searched, the best altermagnet lies 3.5 meV per Pt higher. That compares the best order of each sort on the structure and k-points of the search's rougher runs, and so leaves out what each gains by relaxing.", "The remaining notes are on the crystal's structure and ground state.", "Another structure of this formula, one from the Materials Project in space group P2_1/c, lies 11 meV per atom below the crystal."]}}